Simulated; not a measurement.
{"title": "Diffusion of K through hexagonal MoC, by Mo vacancies", "series": ["Guests in hexagonal MoC, on the Mo site", "K in conducting carbides, on a metal's site"], "method": "Plane-wave PAW DFT in our DFT code, in a neutral periodic cell of the ideal crystal, of fixed size, at 0 K, with no zero-point energy or spin–orbit coupling. The learned potentials PET-MAD-S 1.6 and PET-OMat-S 1.0 proposed starting structures, and give none of the values. r²SCAN relaxed them with quicker settings: a 2×2×2 k-mesh, a smearing of 0.2 eV, coarser grids, larger cores for a host's late metals, and plane waves that fade out around 390 eV. r²SCAN's energies are single points at those structures, on a 6×6×6 mesh (interpolated from a coarser one) with that cutoff at 450 eV and a search for lower electronic and magnetic states, and are extrapolated from a smearing of 0.1 eV to none. PBEsol, RPBE and optB86b-vdW gave single points on the coarse mesh, with spin only where r²SCAN has moments and with those structures stretched to each one's own lattice, and take r²SCAN's correction for the mesh.", "search": "As the barrier was high, each potential led a search of its own. In the one that is kept, the potential found 39 forms and tried 221 paths between them. Over both, r²SCAN made 60 relaxations, screened the saddles that could matter by single points, and made 59 climbing-image elastic bands, from bent starts. No saddle's vibrations were calculated. The search allows one vacancy, within 5.1 Å of the guest, and at most one host atom on a wrong site, so it leaves out clusters of vacancies. This is diffusion through the perfect lattice, while in a real film grain boundaries are often much faster.", "definitions": "The migration barrier is the highest saddle of the lowest path found on which the guest can travel without end, over the defect's lowest form. The pair has to travel as a whole, so the vacancy must also get round the guest, or leave it and come back. A binding energy is positive where the two attract. The activation energies are the highest saddle over the lone guest on its site, with and without the cost of making the vacancy, and hold at low temperature while few guests are paired. But where a vacancy costs less than the binding energy, most guests on these sites are paired in equilibrium, so the one with equilibrium vacancies counts from the pair, and equals the migration barrier. Clusters aren't allowed for. A guest that prefers another sort of site has to pay that difference too. A removed host atom goes to a reservoir at either of two limits. Each is where the host meets that pure element (body-centred cubic Mo; diamond) or, if that comes first, where the other element's vacancies cost nothing. Each method has its own limits, which are named as in r²SCAN. These are outer bounds, which ignore antisites, the host's other compounds and any that the guest would form. A relaxation volume is by how much the defect would swell the crystal at a fixed shape (which the bulk modulus also assumes), and directions are on the conventional cell's three axes.", "known_errors": "Against measurements, the main method's activation energies with equilibrium vacancies, taken at a pure element's chemical potential or midway between the two and not at these records' narrower limits, were 51% off on average (2.25 eV, and at worst 101% too high, for Mo in MoSi₂) for 10 cases in TiC, ZrC, NbC, NiAl, MoSi₂, TiSi₂, CoSi₂ and TiN, and 9 were too high. That misses our mark for the values. The other functionals erred alike. The cell's size and the search's limits explain a part. The rest, which wasn't tested, is probably that real samples are off stoichiometry, and diffuse by clusters of defects or along boundaries. So diffusion in a real film may be many decades faster. The barrier wasn't checked apart from the other terms. In tests, a final mesh 1.6 times as dense moved 9 barriers by 0.01 eV on average (0.4% of their size, and 0.03 eV at most), and 21 vacancies' formation energies by 0.03 eV on average (1.4% of their size, and 0.13 eV at most). Cells of twice the size moved 14 barriers by 0.09 eV on average (3.0% of their size, and 0.39 eV at most), and 12 vacancies' formation energies by 0.07 eV on average (2.3% of their size, and 0.29 eV at most). VASP in our DFT code's place moved 7 barriers by 0.01 eV on average (0.3% of their size, and 0.02 eV at most), and 4 vacancies' formation energies by 0.01 eV on average (0.3% of their size, and 0.02 eV at most). The search can miss a lower path or form. Of 53 routes that a test searched again, twice as hard and with other potentials, 4 ended with a saddle or a resting form over 0.1 eV lower, and 2 with one that much higher, by up to 23% of the barrier. Binding energies are less sure in proportion. The denser mesh moved 7 of them by 0.03 eV on average (9% of their size, and 0.06 eV at most), and the larger cells moved 10 by 0.04 eV (10%, and 0.14 eV at most).", "doubts": ["Some of these results are doubtful; see the notes after them."], "host": {"name": "hexagonal MoC", "structure": "WC type", "space_group": "P-6m2 (187)", "r²SCAN lattice constants, Å": [2.912, 2.912, 2.817], "r²SCAN bulk modulus, GPa": 365, "supercell": "128 sites, at least 11.27 Å from their images", "formation energy, eV per atom": {"r²SCAN": -0.21, "PBEsol": -0.23, "RPBE": -0.18, "optB86b-vdW": -0.23}, "r²SCAN mean Bader charges, e": {"Mo": 1.34, "C": -1.34}, "r²SCAN chemical potentials, in eV from the pure elements'": {"Mo-rich": {"Mo": 0.0, "C": -0.43}, "C-rich": {"Mo": -0.43, "C": 0.0}}}, "values": {"migration barrier, eV": {"r²SCAN": 5.09, "PBEsol": 5.41, "RPBE": 4.82, "optB86b-vdW": 5.05}, "vacancy's formation energy, eV": {"against pure Mo": {"r²SCAN": 5.99, "PBEsol": 6.28, "RPBE": 5.59, "optB86b-vdW": 6.09}, "Mo-rich": {"r²SCAN": 5.99, "PBEsol": 6.28, "RPBE": 5.59, "optB86b-vdW": 6.09}, "C-rich": {"r²SCAN": 5.56, "PBEsol": 5.83, "RPBE": 5.22, "optB86b-vdW": 5.64}}, "activation energy with equilibrium vacancies, eV": {"Mo-rich": {"r²SCAN": 7.45, "PBEsol": 7.81, "RPBE": 6.89, "optB86b-vdW": 7.58}, "C-rich": {"r²SCAN": 7.02, "PBEsol": 7.36, "RPBE": 6.53, "optB86b-vdW": 7.13}}, "binding energy of the lowest pair, eV": {"r²SCAN": 3.64, "PBEsol": 3.88, "RPBE": 3.51, "optB86b-vdW": 3.56}, "activation energy at a fixed concentration of vacancies, eV": {"r²SCAN": 1.45, "PBEsol": 1.53, "RPBE": 1.31, "optB86b-vdW": 1.49}, "r²SCAN binding energy of a pair 5.04 Å apart, partly with the quicker settings, eV": 0.16, "the path's highest hop that moves the guest": {"in which": "an atom of Mo moves 2.92 Å and the guest moves 1.22 Å", "its top over the lowest pair, eV": {"r²SCAN": 5.09, "PBEsol": 5.41, "RPBE": 4.82, "optB86b-vdW": 5.05}}, "directions": "That barrier is for travel in all three dimensions.", "agreement": "r²SCAN, PBEsol, RPBE and optB86b-vdW put the migration barrier from 4.82 to 5.41 eV, a spread of 12% of r²SCAN's value."}, "rates": {"about": "Each is log₁₀ of a rate in s⁻¹, as ν exp(−E/kT) with that functional's energy. ν is 4.9 THz, the frequency in a sine-shaped well of the limiting hop's r²SCAN height, length and mass. That leaves out the entropy and the number of equivalent hops, which can add two or more decades, and an error of 0.1 eV is 0.75 decades at 400 °C.", "one pair's passages over the highest saddle": {"100 °C": {"r²SCAN": -56.1, "PBEsol": -60.4, "RPBE": -52.4, "optB86b-vdW": -55.5}, "400 °C": {"r²SCAN": -25.4, "PBEsol": -27.8, "RPBE": -23.4, "optB86b-vdW": -25.1}, "800 °C": {"r²SCAN": -11.2, "PBEsol": -12.7, "RPBE": -9.9, "optB86b-vdW": -11.0}}}, "the lowest form, in r²SCAN": {"form": "The guest lies off the sites, 0.73 Å from the nearest. Empty or shared sites: Mo (0.7 Å from the guest), C (1.7 Å from the guest), C (1.7 Å from the guest), Mo (2.2 Å from the guest). An atom of C (2.6 Å from the guest) lies off the sites, 1.47 Å from an atom of C. An atom of C (2.9 Å from the guest) lies off the sites, 1.52 Å from an atom of C.", "guest's nearest atoms' distances, Å": {"C": [2.55, 2.57, 2.59, 2.76, 2.78, 2.93, 3.06, 3.28], "Mo": [2.58, 2.8, 2.91, 2.93, 3.2]}, "guest's Bader charge, e": 0.59, "guest's Bader volume, Å³": 13.3, "guest's moment, μB": 0.0, "relaxation volume, Å³": 1.9, "atoms around the guest (x y z from it, Å)": "C -2.05 -0.35 -1.48; C 1.72 -1.83 0.54; Mo 2.54 0.47 0.02; C -2.07 -0.35 1.51; C -0.48 2.29 -1.47; C -0.49 2.30 1.50; Mo -1.97 -1.99 0.05; Mo -0.52 0.57 -2.81; C 1.12 -2.63 -0.62; Mo -0.54 0.59 2.82; C -0.27 -2.77 -1.27; Mo 0.97 3.05 0.02; C -0.59 -2.85 1.52; Mo -3.39 0.53 0.02"}, "the highest saddle, in r²SCAN": {"on a hop in which": "an atom of Mo moves 2.92 Å and the guest moves 1.22 Å", "guest's nearest atoms' distances, Å": {"C": [2.42, 2.44, 2.45, 2.55, 2.59, 2.61], "Mo": [2.92, 2.93, 2.93, 2.99, 2.99, 3.07, 3.1, 3.13]}, "guest's Bader charge, e": 0.6, "guest's Bader volume, Å³": 12.4, "guest's moment, μB": 0.0, "relaxation volume, Å³": 10.8, "atoms around the guest (x y z from it, Å)": "C 0.00 2.19 -1.05; C -1.83 -1.19 -1.10; C 1.79 -1.15 -1.22; C 0.00 1.72 1.88; C 1.54 -1.01 1.82; C -1.55 -0.99 1.86; Mo 0.36 -1.09 -2.68; Mo 1.48 2.49 0.40; Mo -1.49 2.49 0.41; Mo -2.96 -0.12 0.39; Mo 2.97 -0.12 0.37; Mo 1.49 -2.67 0.29; Mo -1.52 -2.67 0.38; Mo 0.00 -0.09 3.13; C -2.92 1.59 -1.01; C 2.93 1.58 -1.02"}, "path": {"about": "Energies here are r²SCAN's with the quicker settings, over form A, which is the lowest with the final ones. These hops can be repeated without end, and each round advances the guest by 2.82 Å along [0 0 1] on average.", "forms": {"A": {"energy, eV": 0.0, "form": "The guest lies off the sites, 0.73 Å from the nearest. Empty or shared sites: Mo (0.7 Å from the guest), C (1.7 Å from the guest), C (1.7 Å from the guest), Mo (2.2 Å from the guest). An atom of C (2.6 Å from the guest) lies off the sites, 1.47 Å from an atom of C. An atom of C (2.9 Å from the guest) lies off the sites, 1.52 Å from an atom of C."}, "B": {"energy, eV": 0.14, "form": "The guest lies off the sites, 0.81 Å from the nearest. Empty or shared sites: Mo (0.8 Å from the guest), C (1.7 Å from the guest), C (1.7 Å from the guest), Mo (2.1 Å from the guest). An atom of C (2.6 Å from the guest) lies off the sites, 1.46 Å from an atom of C. An atom of C (2.9 Å from the guest) lies off the sites, 1.46 Å from an atom of C."}, "C": {"energy, eV": 0.84, "form": "The guest lies off the sites, 0.95 Å from the nearest. Empty or shared sites: Mo (0.9 Å from the guest), C (1.6 Å from the guest), C (1.7 Å from the guest), Mo (2.0 Å from the guest). An atom of C (2.7 Å from the guest) lies off the sites, 1.47 Å from an atom of C. An atom of C (3.1 Å from the guest) lies off the sites, 1.43 Å from an atom of C."}, "D": {"energy, eV": 1.4, "form": "The guest lies off the sites, 1.04 Å from the nearest. Empty or shared sites: Mo (1.0 Å from the guest), C (1.4 Å from the guest), Mo (2.0 Å from the guest). An atom of C (3.0 Å from the guest) lies off the sites, 1.42 Å from an atom of C."}, "E": {"energy, eV": 3.21, "form": "The guest lies off the sites, 0.77 Å from the nearest. Empty or shared sites: Mo (0.8 Å from the guest), C (1.5 Å from the guest), Mo (2.3 Å from the guest), Mo (4.0 Å from the guest). An atom of C (2.9 Å from the guest) lies off the sites, 1.52 Å from an atom of C. An atom of Mo (3.1 Å from the guest) lies off the sites, 1.95 Å from an atom of C."}, "F": {"energy, eV": 3.44, "form": "The guest is on a site of Mo, 0.16 Å from its centre. Empty site: Mo (3.9 Å from the guest)."}, "G": {"energy, eV": 0.65, "form": "The guest lies off the sites, 1.33 Å from the nearest. Empty sites: Mo (1.3 Å from the guest), Mo (1.5 Å from the guest)."}}, "hops": [{"from": "A", "to": "B", "in which": "an atom of C moves 1.04 Å", "top, eV": 1.14}, {"from": "B", "to": "A", "in which": "an atom of C moves 1.04 Å", "top, eV": 1.14}, {"from": "A", "to": "C", "in which": "an atom of C moves 1.08 Å", "top, eV": 1.37}, {"from": "C", "to": "D", "in which": "an atom of C moves 1.54 Å", "top, eV": 1.84}, {"from": "D", "to": "E", "in which": "an atom of Mo moves 1.25 Å", "top, eV": 3.45}, {"from": "E", "to": "F", "in which": "an atom of C moves 2.35 Å and an atom of Mo moves 1.36 Å", "top, eV": 4.11}, {"from": "F", "to": "G", "in which": "an atom of Mo moves 2.92 Å and the guest moves 1.22 Å", "top, eV": 5.05}, {"from": "G", "to": "F", "in which": "an atom of Mo moves 2.92 Å and the guest moves 1.22 Å", "top, eV": 5.05}, {"from": "F", "to": "E", "in which": "an atom of C moves 2.35 Å and an atom of Mo moves 1.36 Å", "top, eV": 4.11}, {"from": "E", "to": "D", "in which": "an atom of Mo moves 1.25 Å", "top, eV": 3.45}, {"from": "D", "to": "C", "in which": "an atom of C moves 1.54 Å", "top, eV": 1.84}, {"from": "C", "to": "A", "in which": "an atom of C moves 1.08 Å", "top, eV": 1.37}]}, "notes_on_the_results": {"doubts": ["The host's atoms are arranged otherwise in the lowest pair than round the lone vacancy. The other methods take r²SCAN's choice for each, which may itself make their binding energies differ."]}, "run_times": ["r²SCAN relaxation of the perfect supercell, in our DFT code (128 atoms): 54 s on 16 vCPUs (AMD EPYC).", "r²SCAN single points at the full cutoff, on the fine mesh with a search for lower electronic states, and on the coarse mesh, in our DFT code, 2 runs (127 to 128 atoms): 450 to 935 s each on 16 vCPUs (AMD EPYC, Intel Xeon).", "single points in PBEsol, RPBE, optB86b-vdW, in our DFT code, 2 runs (127 to 128 atoms): 96 to 112 s each on 8 vCPUs (AMD EPYC).", "relaxations of a reference crystal or molecule in each functional, in our DFT code, 8 runs (1 to 8 atoms): 5 to 15 s each on 8 vCPUs (AMD EPYC).", "a search for forms and paths with the learned potential PET-OMat-S 1.0, which only proposes structures (127 atoms): 1,913 s on 8 vCPUs (AMD EPYC).", "a stretch of the search for the lowest path, which is many r²SCAN relaxations and elastic bands, in our DFT code, 2 runs (127 atoms): 680 to 706 s each on one H100.", "a search for forms and paths with the learned potential PET-MAD-S 1.6, which only proposes structures (127 atoms): 5,978 s on 8 vCPUs (AMD EPYC).", "r²SCAN single points at the full cutoff, on the fine mesh with a search for lower electronic states, and on the coarse mesh, in our DFT code, 5 runs (127 to 128 atoms): 30 to 36 s each on one H100.", "single points in PBEsol, RPBE, optB86b-vdW, in our DFT code, 2 runs (127 to 128 atoms): 15 to 27 s each on one H100.", "a search for single sites' forms with the learned potential PET-OMat-S 1.0, which only proposes structures, 2 runs (127 to 128 atoms): 62 to 419 s each on 4 vCPUs (AMD EPYC).", "r²SCAN relaxations of one site, in our DFT code, 2 runs (127 to 128 atoms): 85 to 503 s each on 8 vCPUs (AMD EPYC, AMD EPYC 9755)."]}